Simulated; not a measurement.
{"formula": "SrMn2Cl6", "space_group": "P-31m", "property": "orbital make-up of the electronic states", "method": {"name": "r²SCAN+U+rVV10 (U = 1.7 eV on Mn), with Löwdin's projections of the states", "program": "our DFT code", "known_error": "In our tests on eleven compounds of Cr to Ni, VASP's U, which acts on other orbitals than our DFT code's, gave the d states 1 to 9 points more of the valence edge, in one made the lowest empty state another band's, and moved the d states' centre up by up to 0.4 eV and the anion's p down by up to 0.6 in the five where those were compared, while another choice of orbitals often changes a share by 10 to 60% of itself."}, "notes": ["Our DFT code projects the states on free atoms' orbitals, made orthogonal by Löwdin's method, and our own script averages over energy, so counts and shares are approximate.", "A shell's centre is the mean energy of the middle 80% of its filled states, over all its element's atoms, and its marks are the means around their 10% and 90% points. Its count includes its share of the bonds, so a formally empty shell has one too.", "Energies are from the valence-band top, and states are counted down to −12 eV, or −17 for Cl 3p. A shell may have gaps between its marks, so its centre is a mean and needn't be a level. Weight in a distant band can pull a mark far out, and the centre too.", "The U lowers the filled states of the shell that it acts on and raises the empty ones, so these figures depend on its size.", "The shares of the highest filled and the lowest empty state are means over any states that are degenerate with them. Those within 0.3 eV can differ, since a flatter band nearby can outweigh that state.", "The rest of the states lies in shells that aren't named, such as most elements' outer s, or in no orbital, as between the atoms. Most metals' empty p shells aren't projected on, so their neighbours' counts and shares take in part of that weight.", "The empty d shell of Sr is projected on for the shares, and not for the counts.", "The d shell of Sr is wide enough to take in part of the neighbours' states, so its weight in the filled states can be too high.", "The remaining notes are on the crystal's structure and ground state.", "In our tests on five chlorides and bromides, the gap in r²SCAN with a U was up to 1.5 eV too narrow.", "r²SCAN+U+rVV10 can choose the wrong magnetic order, or give one to a crystal that really has none."], "caution": "The crystal's structure or ground state is in some doubt; see the notes after the results.", "structure": {"cell": {"a": 6.527, "c": 6.221}, "sites": [["Sr", "1a", 0, 0, 0], ["Mn", "2d", "1/3", "2/3", 0.5], ["Cl", "6k", 0.3618, 0, 0.2691]], "relaxed_in": "r²SCAN+U+rVV10 (U = 1.7 eV on Mn)", "starting_structure": "a guess, made by putting other elements into another crystal's structure, and relaxing or resizing it with learned potentials"}, "values": {"filled_shells": {"Mn 3d": {"electrons_per_atom": 5.2, "centre_eV": -2.71, "lower_mark_eV": -4.1, "upper_mark_eV": -0.6}, "Cl 3p": {"electrons_per_atom": 5.7, "centre_eV": -2.35, "lower_mark_eV": -4.0, "upper_mark_eV": -0.9}}, "shares_within_0.3_eV_of_the_valence_band_top_percent": {"Cl 3p": 62, "Mn 3d": 35, "Sr 4d": 1, "the rest": 1}, "shares_within_0.3_eV_of_the_conduction_band_bottom_percent": {"Mn 3d": 89, "Cl 3p": 2, "Sr 4d": 2, "the rest": 7}, "shares_of_the_highest_filled_state_percent": {"Cl 3p": 65, "Mn 3d": 34, "the rest": 1}, "shares_of_the_lowest_empty_state_percent": {"Mn 3d": 84, "Sr 4d": 4, "Cl 3p": 2, "the rest": 10}}, "ground_state": {"method": "r²SCAN+U+rVV10", "program": "our DFT code", "energy_above_hull_meV_per_atom": 18, "magnetic_order": "antiferromagnetic", "kind_of_order_is_decided_in_this_method": false}, "notes_on_the_results": {"notes": ["The remaining notes are on the crystal's structure and ground state.", "The magnetic order is undecided, since the lowest states are too close to rank with confidence.", "The gap depends on the order: in r²SCAN+U+rVV10 and on the same k-points, another state, with a net moment of 10.0 μB per formula unit, has a gap that is 0.12 eV narrower."]}, "run_times": {"this_property": ["Our DFT code, r²SCAN+U+rVV10 single point with density of states, 2 runs (18 atoms, 75 k-points, 500-point k-mesh for the density of states, spin-polarised): 19 to 22 s each on 16 vCPUs (AMD EPYC).", "Of these, the runs added for the analysis of the shells (methods run: r²SCAN+U+rVV10) used 5.9 vCPU-minutes.", "Of these, the runs added for the analysis of the band edges (methods run: r²SCAN+U+rVV10) used 5.1 vCPU-minutes.", "A calculation may also rest on runs that weren't added for it."]}}